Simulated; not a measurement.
{"series": "Defects between the atoms in β-Si3N4, at a charge of +1, as scatterers of heat", "what_changes": "the guest", "about": "These values are gathered from the members' own records, and the series may have further members that aren't given here. A pair of members is compared in the methods that have both. The methods disagree on it if two put it in opposite orders, each by more than any stated margin, and it's otherwise too close to tell if one is within that margin. Signs are counted likewise. A percentage is null where the mean size is within the margin. Agreement between methods doesn't show that they're right.", "quantities": [{"quantity": "the thermal resistivity that 1e20 defects per cm³ add at 300 K, in m K/kW", "methods_and_checks": ["Each value is from VASP's force constants in that method, our T-matrix for one defect, and phono3py's Boltzmann equation, with our own sum over the three lowest branches. HSE06 and PBEsol take part of their force constants from r²SCAN, so the three aren't independent. Scattering by free carriers is left out, and for dopants that give them the measured added resistivity is typically four times r²SCAN's. For other impurities r²SCAN's is typically off by a factor of 1.6, either way. Both missed our pass mark of 1.5. Defects nearly always lower the conductivity, so the tally of signs says little here."], "members": [{"member": "H", "note": "Our conductivity of pure β-Si3N4 is 1.5 to 2 times the measured one.", "r²SCAN": 0.736, "HSE06": 0.749, "PBEsol": 0.949}, {"member": "Li", "note": "It's rough in every method, for a reason that its own record gives. Our conductivity of pure β-Si3N4 is 1.5 to 2 times the measured one.", "r²SCAN": 0.853, "HSE06": 0.901, "PBEsol": 1.05}, {"member": "B", "note": "Our conductivity of pure β-Si3N4 is 1.5 to 2 times the measured one.", "r²SCAN": 4.08, "HSE06": 4.11, "PBEsol": 5.35}, {"member": "Na", "note": "It's rough in every method, for a reason that its own record gives. Our conductivity of pure β-Si3N4 is 1.5 to 2 times the measured one.", "r²SCAN": 1.81, "HSE06": 1.74, "PBEsol": 2.05}, {"member": "Fe", "note": "Our conductivity of pure β-Si3N4 is 1.5 to 2 times the measured one.", "r²SCAN": 1.91, "HSE06": 1.93, "PBEsol": 2.44}, {"member": "Au", "note": "Our conductivity of pure β-Si3N4 is 1.5 to 2 times the measured one.", "r²SCAN": 3.57, "HSE06": 3.55, "PBEsol": 4.05}], "agreement": {"all methods": {"on_each_member's_sign": {"agree": 6, "disagree": 0}, "on_each_pair's_order": {"agree": 15, "disagree": 0}}, "HSE06 against r²SCAN": {"on_each_member's_sign": {"agree": 6, "disagree": 0}, "on_each_pair's_order": {"agree": 15, "disagree": 0}, "mean_difference": 0.0035, "mean_absolute_difference_as_percent_of_the_mean_size": 1.6, "mean_absolute_difference_in_changes_between_members_as_percent_of_their_mean_size": 3.0}, "PBEsol against r²SCAN": {"on_each_member's_sign": {"agree": 6, "disagree": 0}, "on_each_pair's_order": {"agree": 15, "disagree": 0}, "mean_difference": 0.488, "mean_absolute_difference_as_percent_of_the_mean_size": 22.6, "mean_absolute_difference_in_changes_between_members_as_percent_of_their_mean_size": 26.3}}}, {"quantity": "the fall in the conductivity, as a mean over directions, at 300 K with 1e20 defects per cm³, in per cent", "methods_and_checks": ["Each value is from VASP's force constants in that method, our T-matrix for one defect, and phono3py's Boltzmann equation, with our own sum over the three lowest branches. HSE06 and PBEsol take part of their force constants from r²SCAN, so the three aren't independent. Scattering by free carriers is left out, and for dopants that give them the measured added resistivity is typically four times r²SCAN's. For other impurities r²SCAN's is typically off by a factor of 1.6, either way. Both missed our pass mark of 1.5. Defects nearly always lower the conductivity, so the tally of signs says little here."], "members": [{"member": "H", "note": "Our conductivity of pure β-Si3N4 is 1.5 to 2 times the measured one.", "r²SCAN": 13.3, "HSE06": 13.4, "PBEsol": 13.5}, {"member": "Li", "note": "It's rough in every method, for a reason that its own record gives. Our conductivity of pure β-Si3N4 is 1.5 to 2 times the measured one.", "r²SCAN": 15.1, "HSE06": 15.7, "PBEsol": 14.7}, {"member": "B", "note": "Our conductivity of pure β-Si3N4 is 1.5 to 2 times the measured one.", "r²SCAN": 45.9, "HSE06": 46.0, "PBEsol": 46.8}, {"member": "Na", "note": "It's rough in every method, for a reason that its own record gives. Our conductivity of pure β-Si3N4 is 1.5 to 2 times the measured one.", "r²SCAN": 27.4, "HSE06": 26.5, "PBEsol": 25.3}, {"member": "Fe", "note": "Our conductivity of pure β-Si3N4 is 1.5 to 2 times the measured one.", "r²SCAN": 28.5, "HSE06": 28.5, "PBEsol": 28.6}, {"member": "Au", "note": "Our conductivity of pure β-Si3N4 is 1.5 to 2 times the measured one.", "r²SCAN": 42.6, "HSE06": 42.4, "PBEsol": 40.0}], "agreement": {"margin": 1.0, "all methods": {"on_each_member's_sign": {"agree": 6, "disagree": 0}, "on_each_pair's_order": {"agree": 15, "disagree": 0}}, "HSE06 against r²SCAN": {"on_each_member's_sign": {"agree": 6, "disagree": 0}, "on_each_pair's_order": {"agree": 15, "disagree": 0}, "mean_difference": -0.05, "mean_absolute_difference_as_percent_of_the_mean_size": 1.1, "mean_absolute_difference_in_changes_between_members_as_percent_of_their_mean_size": 3.4}, "PBEsol against r²SCAN": {"on_each_member's_sign": {"agree": 6, "disagree": 0}, "on_each_pair's_order": {"agree": 15, "disagree": 0}, "mean_difference": -0.65, "mean_absolute_difference_as_percent_of_the_mean_size": 3.6, "mean_absolute_difference_in_changes_between_members_as_percent_of_their_mean_size": 10.1}}}]}